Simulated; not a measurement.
{"formula": "C16H13IN2O", "space_group": "P-1", "property": "electric field gradients and quadrupole couplings", "method": {"name": "r²SCAN+rVV10", "program": "dft", "known_error": "In our tests on 74 crystals, 83 quadrupole couplings of various elements lay typically 10% from the measured ones, and within 25% four times in five, though small ones can be far off."}, "notes": ["The gradients are for atoms at rest. Vzz is the tensor's principal value of largest size. A coupling is the size of eQVzz/h, for the isotope's tabulated quadrupole moment Q (Stone, IAEA, INDC(NDS)-0833, 2021). A site's number counts its element's sites in the structure's order.", "Spin–orbit coupling is left out, which can move the gradients at and beside I. In our tests it moved some heavy elements' by next to nothing, and Bi's in Bi₂Se₃ by over half.", "Our tests had no ²H, and no ¹⁴N in a molecule. Where water or a CH₃, NH₃ or NH₄ group turns, a measured coupling is an average, and can be far smaller.", "The remaining notes are on the crystal's structure and ground state.", "In a crystal of molecules, the gap in r²SCAN+rVV10 was typically 35 to 45% narrower than by G₀W₀ in our tests."], "caution": "Some of these results are doubtful; see the notes after them.", "structure": {"cell": {"a": 8.256, "b": 8.544, "c": 9.891, "alpha": 102.16, "beta": 95.86, "gamma": 95.49}, "sites": [["C", "2i", 0.0226, 0.448, 0.3224], ["C", "2i", 0.0424, 0.1913, 0.3516], ["C", "2i", 0.1166, 0.0606, 0.3778], ["C", "2i", 0.1348, 0.3689, 0.7195], ["C", "2i", 0.1362, 0.3391, 0.3593], ["C", "2i", 0.1402, 0.7946, 0.6825], ["C", "2i", 0.1845, 0.9532, 0.9309], ["C", "2i", 0.2301, 0.9313, 0.797], ["C", "2i", 0.2478, 0.5302, 0.7369], ["C", "2i", 0.2632, 0.0797, 0.036], ["C", "2i", 0.2867, 0.0812, 0.4122], ["C", "2i", 0.305, 0.36, 0.3936], ["C", "2i", 0.3557, 0.0364, 0.7696], ["C", "2i", 0.3802, 0.2286, 0.4203], ["C", "2i", 0.3893, 0.1853, 0.0099], ["C", "2i", 0.4345, 0.1614, 0.8765], ["H", "2i", 0.0465, 0.9446, 0.3705], ["H", "2i", 0.0883, 0.8702, 0.953], ["H", "2i", 0.1298, 0.3344, 0.8197], ["H", "2i", 0.1766, 0.2696, 0.6481], ["H", "2i", 0.1496, 0.7183, 0.4789], ["H", "2i", 0.2282, 0.0957, 0.1401], ["H", "2i", 0.3247, 0.5285, 0.6529], ["H", "2i", 0.3252, 0.5619, 0.837], ["H", "2i", 0.3459, -0.0212, 0.4313], ["H", "2i", 0.3759, 0.4748, 0.3974], ["H", "2i", 0.3905, 0.0195, 0.6658], ["H", "2i", 0.4501, 0.283, 0.0929], ["H", "2i", 0.5125, 0.2395, 0.4446], ["O", "2i", 0.2217, 0.7838, 0.5638], ["N", "2i", 0.0314, 0.6017, 0.3341], ["N", "2i", 0.1256, 0.6413, 0.7291], ["I", "2i", 0.3694, 0.6885, 0.1682]], "relaxed_in": "r²SCAN+rVV10", "starting_structure": "a measured one from the Crystallography Open Database"}, "values": {"sites": {"C1": {"Vzz_1e21_V_per_m2": 2.86, "asymmetry": 0.8}, "C2": {"Vzz_1e21_V_per_m2": 2.6, "asymmetry": 0.59}, "C3": {"Vzz_1e21_V_per_m2": 2.95, "asymmetry": 0.03}, "C4": {"Vzz_1e21_V_per_m2": 2.59, "asymmetry": 0.43}, "C5": {"Vzz_1e21_V_per_m2": 2.2, "asymmetry": 0.61}, "C6": {"Vzz_1e21_V_per_m2": -2.55, "asymmetry": 0.89}, "C7": {"Vzz_1e21_V_per_m2": 2.91, "asymmetry": 0.1}, "C8": {"Vzz_1e21_V_per_m2": 2.45, "asymmetry": 0.58}, "C9": {"Vzz_1e21_V_per_m2": 2.97, "asymmetry": 0.32}, "C10": {"Vzz_1e21_V_per_m2": 3.09, "asymmetry": 0.08}, "C11": {"Vzz_1e21_V_per_m2": 3.32, "asymmetry": 0.06}, "C12": {"Vzz_1e21_V_per_m2": 2.99, "asymmetry": 0.14}, "C13": {"Vzz_1e21_V_per_m2": 2.61, "asymmetry": 0.23}, "C14": {"Vzz_1e21_V_per_m2": 3.24, "asymmetry": 0.13}, "C15": {"Vzz_1e21_V_per_m2": 2.65, "asymmetry": 0.19}, "C16": {"Vzz_1e21_V_per_m2": -3.17, "asymmetry": 0.44}, "H1": {"Vzz_1e21_V_per_m2": 2.88, "asymmetry": 0.05, "isotope": "2H", "quadrupole_coupling_size_MHz": 0.199, "highest_NQR_line_MHz": 0.152}, "H2": {"Vzz_1e21_V_per_m2": 2.87, "asymmetry": 0.06, "isotope": "2H", "quadrupole_coupling_size_MHz": 0.198, "highest_NQR_line_MHz": 0.152}, "H3": {"Vzz_1e21_V_per_m2": 2.68, "asymmetry": 0.04, "isotope": "2H", "quadrupole_coupling_size_MHz": 0.185, "highest_NQR_line_MHz": 0.141}, "H4": {"Vzz_1e21_V_per_m2": 2.72, "asymmetry": 0.04, "isotope": "2H", "quadrupole_coupling_size_MHz": 0.188, "highest_NQR_line_MHz": 0.143}, "H5": {"Vzz_1e21_V_per_m2": 2.53, "asymmetry": 0.17, "isotope": "2H", "quadrupole_coupling_size_MHz": 0.175, "highest_NQR_line_MHz": 0.138}, "H6": {"Vzz_1e21_V_per_m2": 2.88, "asymmetry": 0.06, "isotope": "2H", "quadrupole_coupling_size_MHz": 0.199, "highest_NQR_line_MHz": 0.152}, "H7": {"Vzz_1e21_V_per_m2": 2.7, "asymmetry": 0.04, "isotope": "2H", "quadrupole_coupling_size_MHz": 0.187, "highest_NQR_line_MHz": 0.142}, "H8": {"Vzz_1e21_V_per_m2": 2.75, "asymmetry": 0.03, "isotope": "2H", "quadrupole_coupling_size_MHz": 0.19, "highest_NQR_line_MHz": 0.144}, "H9": {"Vzz_1e21_V_per_m2": 2.87, "asymmetry": 0.05, "isotope": "2H", "quadrupole_coupling_size_MHz": 0.198, "highest_NQR_line_MHz": 0.151}, "H10": {"Vzz_1e21_V_per_m2": 2.84, "asymmetry": 0.05, "isotope": "2H", "quadrupole_coupling_size_MHz": 0.196, "highest_NQR_line_MHz": 0.15}, "H11": {"Vzz_1e21_V_per_m2": 2.95, "asymmetry": 0.05, "isotope": "2H", "quadrupole_coupling_size_MHz": 0.204, "highest_NQR_line_MHz": 0.156}, "H12": {"Vzz_1e21_V_per_m2": 2.92, "asymmetry": 0.07, "isotope": "2H", "quadrupole_coupling_size_MHz": 0.202, "highest_NQR_line_MHz": 0.155}, "H13": {"Vzz_1e21_V_per_m2": 2.71, "asymmetry": 0.07, "isotope": "2H", "quadrupole_coupling_size_MHz": 0.187, "highest_NQR_line_MHz": 0.144}, "O": {"Vzz_1e21_V_per_m2": 16.1, "asymmetry": 0.82, "isotope": "17O", "quadrupole_coupling_size_MHz": 9.99, "highest_NQR_line_MHz": 2.72}, "N1": {"Vzz_1e21_V_per_m2": -5.35, "asymmetry": 0.92, "isotope": "14N", "quadrupole_coupling_size_MHz": 2.64, "highest_NQR_line_MHz": 2.59}, "N2": {"Vzz_1e21_V_per_m2": -9.37, "asymmetry": 0.14, "isotope": "14N", "quadrupole_coupling_size_MHz": 4.63, "highest_NQR_line_MHz": 3.64}, "I": {"Vzz_1e21_V_per_m2": 107, "asymmetry": 0.06, "Vzz_axis": "towards a neighbouring C", "isotope": "127I", "quadrupole_coupling_size_MHz": 1772, "highest_NQR_line_MHz": 531}}}, "ground_state": {"method": "r²SCAN+rVV10", "program": "dft", "energy_above_hull_meV_per_atom": 240, "magnetic_order": "none"}, "notes_on_the_results": {"notes": ["By Löwdin's projections, I's p orbital along the axis of Vzz holds 1.11 electrons, and the two across it 1.94 each on average. These counts move charge from anions to cations, so they compare only between sites with like neighbours, and to about 0.03 electron. In our tests such counts followed large changes of a gradient, but not always those of about 10%.", "Where the asymmetry is near 1, Vzz's sign and axis say little.", "The remaining notes are on the crystal's structure and ground state.", "Its volume ends 6% smaller than in the measured structure from which it began. The calculation leaves out thermal and zero-point expansion."]}, "run_times": {"this_property": ["r²SCAN+rVV10 single point with electric field gradients (66 atoms, 72 k-points): 73 s on 16 vCPUs (Intel Xeon).", "r²SCAN+rVV10 single point (66 atoms, 72 k-points): 94 s on 16 vCPUs (Intel Xeon).", "Together these used 45 vCPU-minutes."]}}